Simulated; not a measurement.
{"fragment": "SiHI2", "formula": "SiHI2", "covered_by": "CO*, 9 in the cell, or 7.8 a nm²", "face": "NiSi₂(111)", "about": "Part of a network of reactions for the thermal atomic layer deposition of NiSi2 on itself. The slab was cut from the crystal at rev-vdW-DF2's lattice (a = 5.437 Å), and is 10.9 Å thick, with its lowest 50% of atoms held and Si outermost. In rev-vdW-DF2 it had the lowest surface energy of 18 endings of 9 low-index faces that aren't polar, each in its smallest cell, at chemical potentials midway between those of the film's equilibria with its two neighbouring solids. In rev-vdW-DF2's tests of this slab with Cl, CO and an adatom, a finer k-mesh than the energies' moved an energy of adsorption by up to 0.02 eV (2.5%), a wider cell (where the site was the same) by 0.009 eV (1.1%), and more held layers by 0.01 eV (1.2%), where the percentages are of those energies' mean size.", "method": "Plane-wave PAW DFT in our DFT code. rev-vdW-DF2 made the structures and vibrations, from starts that learned potentials proposed, and r²SCAN+rVV10, optB88-vdW and RPBE are single points on those structures. optB88-vdW is close kin to rev-vdW-DF2, so their agreement shows little. RPBE has no dispersion, so it binds large fragments too weakly, to the slab and to each other. A star marks what is adsorbed. Energies are electronic, with no zero-point energy unless they say so. PET-MAD ran with D3 dispersion. The slab is Ni36Si72, with its lowest 54 atoms held, in a cell of 1.15 nm² by 27.5 Å, with a dipole correction. Its k-mesh is 2×2 shifted for structures and 3×3 shifted for energies, which are extrapolated from a Gaussian smearing of 0.2 eV. Each energy had a search for lower electronic states. rev-vdW-DF2's also tested for a magnet, and the other methods have spin only where it found one. In a bond or a structure the slab's atoms are marked (s) and the layer's (l), and z is from the slab's highest atom under the layer alone. Atoms count as bonded within 1.22 times the sum of their covalent radii plus 0.1 Å, and hollows of different stacking aren't told apart. Wavenumbers are with the slab held still, so by the reduced mass the stretch of a bond to one of its atoms is too low, by up to about half where that atom is much the lighter. The layer is held still too, so the stretch of a heavy atom's bond to one of its light atoms can be several times too low. The layer's copies are spectators, and whatever the equation names is added to them. Every structure has that same count, which stay whole on the slab but are arranged anew, and its energy is taken against the layer alone, as its own search arranged it, which needn't be the lowest way. What is added can squeeze the spectators into the rest of a small cell, which can cost more than on a wide face at this coverage. Only a metal atom that is added, bare or in a complex, may bond to spectators, and not if one of its ligands is their like. Any other bond to one counts as another species, and so as another step. Whether such a layer would form, or last at a process's temperature, isn't tested here.", "the_layer_alone_in_rev-vdW-DF2": {"copies_by_their_bonds": {"C to 1 Si": 5, "C to 1 Ni and 1 Si": 4}}, "known_errors": ["Against 9 binding energies of H, O and small molecules on Ru, Rh and Ir, derived from measurements, the mean absolute error was 0.33 eV (29% of the mean size) in rev-vdW-DF2, 0.49 (43%) in r²SCAN+rVV10, 0.33 (29%) in optB88-vdW and 0.29 (25%) in RPBE. In rev-vdW-DF2, all of them were too strong. RPBE's error is mostly that of NH₃ and two alkanes, which it binds too weakly or not at all. In rev-vdW-DF2, 7 differences between them of over 0.2 eV (0.61 on average) were 25% off, and 100% had the right sign. So rev-vdW-DF2 missed our pass mark (0.2 eV and 25%, with differences under 50% off and 85% right in sign). Trends between faces are barely tested. No measured case had a halogen, a precursor or a large ligand, or was on Mo or a compound.", "That check is of clean faces. Among spectators only two values were checked, water's binding among O on Ru and CO's barrier to burning among O on Rh (with 0.44 of a layer, against the measured 0.5), and the mean absolute error was 0.18 eV (20% of the mean size) in rev-vdW-DF2, 0.33 (37%) in r²SCAN+rVV10, 0.18 (21%) in optB88-vdW and 0.27 (30%) in RPBE. These are too few for a pass.", "A lower arrangement may exist. A fragment that is no step's reactant has seldom had such a start.", "Of 161 random states and tops on covered faces, a search twice as long from another seed found one lower by over 0.1 eV for 29 (18%), by 1.12 eV at most, and only a higher one for 25. It found one for 1 of the 2 that had none.", "In 14 random cases with no spin in the narrower cells, VASP's r²SCAN+rVV10 gave the saddles' heights over their two ends within 0.008 eV of this program's on average (1.0% of their mean size), and 0.04 eV at worst."], "search": "The learned potential PET-MAD relaxed 121 starts, and then 64 changes to the lowest. Some were set aside, as two spectators came within bonding distance (67 starts); it bonded to a spectator (7 starts); it broke up (1 start). Another learned potential relaxed the lowest again. DFT relaxed 5 of the proposed structures.", "reaction": "2 HI(g) + SiH4(g) → SiHI2* + 2.5 H2(g)", "its_energy_eV": {"covered": {"rev-vdW-DF2": -2.32, "r²SCAN+rVV10": -2.51, "optB88-vdW": -2.6, "RPBE": -0.84, "range": "1.76 eV, 85% of their mean size (0.28 eV without RPBE)", "signs": "agree"}, "clean": {"rev-vdW-DF2": -2.48, "r²SCAN+rVV10": -2.6, "optB88-vdW": -2.58, "RPBE": -1.54}}, "rise_from_the_clean_face_eV": {"rev-vdW-DF2": 0.15, "r²SCAN+rVV10": 0.09, "optB88-vdW": -0.02, "RPBE": 0.7, "range": "0.72 eV, 300% of their mean size (0.17 eV without RPBE)", "signs": "too near zero to tell"}, "in_rev-vdW-DF2": {"bonded": "Si to 1 Si", "bonded_on_the_clean_face": "Si to 1 Si", "bonds_to_the_slab_Å": {"Si2–Si(s)": [2.35]}, "own_bonds_Å": {"I1–Si2": 2.49, "Si2–H3": 1.49, "Si2–I4": 2.48}, "bader_charge_e": -0.05, "bader_charges_e": {"I1": -0.42, "Si2": 1.42, "H3": -0.6, "I4": -0.44}, "work_function_eV": {"the_layer_alone": 5.31, "with_it": 5.1}, "wavenumbers_cm-1": "31 42 48 52 58 96 238 344 355 665 689 2174", "to_the_nearest_spectators_Å": ["H3–O(l) 2.44", "I1–C(l) 3.36", "I4–C(l) 3.57"], "structure_Å": "I1 0.00 0.00 2.97; Si2 2.08 1.01 2.06; H3 2.01 2.44 2.47; I4 4.03 0.09 3.28; Si(s) 2.26 0.77 -0.27; O(l) 1.95 4.82 1.95; C(l) -0.06 -2.97 1.40; C(l) 6.87 0.97 1.31"}, "doubts": ["Some of these results are doubtful; see the notes after them."], "notes_on_the_results": {"doubts": ["In rev-vdW-DF2 2 of 5 starts of SiHI2* didn't stay as they were. The lowest of those became SiHI* + I*, 1.12 eV below the given state, which may be short-lived.", "The layer itself may not last. In rev-vdW-DF2 a structure of it in which two copies came within bonding distance lay 0.56 eV lower, and was set aside."]}, "run_times": ["a search for a fragment's layers with the learned potential PET-MAD (144 atoms): 4,482 s on 16 vCPUs (AMD EPYC).", "anneals by molecular dynamics, and relaxations with a learned potential, and not DFT (126 atoms): 130 s on one shared H100.", "relaxations with a learned potential, and not DFT, 2 runs (126 to 130 atoms): 2 to 4 s each on one shared H100.", "rev-vdW-DF2 relaxation of a slab in our DFT code, 10 runs (126 to 130 atoms): 97 to 649 s each on 16 vCPUs (AMD EPYC, Intel Xeon).", "rev-vdW-DF2 single point on a slab in our DFT code, with a search for lower electronic states, 3 runs (126 to 130 atoms): 56 to 514 s each on 16 vCPUs (AMD EPYC, Intel Xeon).", "a search for a fragment's poses with the learned potential PET-MAD (112 atoms): 665 s on 16 vCPUs (Intel Xeon).", "a search for a fragment's poses among spectators with the learned potential PET-MAD (130 atoms): 848 s on 16 vCPUs (AMD EPYC).", "r²SCAN+rVV10 single point on a slab in our DFT code, with a search for lower electronic states, 2 runs (126 to 130 atoms): 286 to 329 s each on 16 vCPUs (AMD EPYC, Intel Xeon).", "optB88-vdW single point on a slab in our DFT code, with a search for lower electronic states, 2 runs (126 to 130 atoms): 72 to 97 s each on 16 vCPUs (AMD EPYC).", "RPBE single point on a slab in our DFT code, with a search for lower electronic states, 2 runs (126 to 130 atoms): 58 to 78 s each on 16 vCPUs (AMD EPYC).", "rev-vdW-DF2 force constants of an adsorbate by finite differences in our DFT code (130 atoms): 497 s on 16 vCPUs (AMD EPYC)."]}